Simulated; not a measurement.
{"material": "amorphous SiO₂/largely crystalline HfO₂ with an oxide layer of 50% Sc and 50% Zr", "family": "dipole layers between amorphous silica and largely crystalline hafnia", "design": {"dopant": "Sc", "codopant": "Zr", "share": 50}, "added_cations_1e14_per_cm2": {"Sc": 3.63, "Zr": 3.63}, "method": "Learned potentials made this structure. NEP89 quenched the two films, and PET-MAD relaxed them, and then, with every mass set to 25 u, melted the middle of the stack at 5000 K, held it at 3200 K for 4.5 ps, cooled it to 1400 K in 9 ps and then to 100 K, and relaxed it. r²SCAN at 500 eV (PAW, Γ point, dipole correction) then relaxed it for up to 12 steps, towards 0.12 eV/Å. Atoms tagged 0 stayed where the potentials put them, and those tagged 2 moved as one body. The undoped stacks' and crystalline oxides' values were calculated beforehand in the DFT code, with the same PAW files. A threshold shift is the vacuum step of a blank, which is the same stack with a layer of HfO₂, less this stack's.", "check_against_measurements": "This method missed its check: for six elements, differences between mean shifts were 0.32 V off, where 0.25 was allowed and predicting no change gives 0.44. That supports a large change's direction, and not its size. The other quantities are unchecked. Measured with Sc alone, in other stacks: −0.05 V for a whole film of its oxide, with fixed charge taken out (Adachi et al., ECS Transactions 11(4), 157, 2007). No measured shift was compared for Zr.", "limits": "There is no silicon channel, gate metal or fixed charge, and the layer was put at the interface by hand. The potentials have no explicit long-range electrostatics. PET-MAD's energies favour large dipoles more than r²SCAN's do, so it probably exaggerates differences between layers. The slab's free faces can set its gap. The melt's height is fixed by an assumed volume for each oxide, which the added thickness mostly repeats.", "note": "This is one small glass. Its step scatters from glass to glass by 0.6 to 1.2 V, depending on the layer, so only the mean of many is a prediction. A state's shares are as the DFT code divides it among the atoms, and another division would give other shares.", "zero_of_the_shifts": "The blank only adds HfO₂ to HfO₂, which should shift nothing, yet its vacuum step lies 0.26 ± 0.05 V from that of the stack with no layer, for an unknown cause. So the zero of these shifts is unsure by about that much, and those from the blank were mostly more negative than the measured ones. This layer's mean shift is negative from the blank and positive from the stack with no layer, so the calculation doesn't show which way it moves a threshold.", "threshold_shift_of_all_cells_V": {"mean": -0.01, "standard_error": 0.059, "cells": 127, "mean_from_the_stack_with_no_layer": 0.251}, "r2SCAN": {"vacuum_step_hafnia_less_silica_eV": -1.785, "slab_gap_eV": 3.782, "highest_filled_state_shares": {"O": 0.95, "Si": 0.03, "Hf": 0.01, "Sc": 0.01, "Zr": 0.0}, "lowest_empty_state_shares": {"O": 0.4, "Si": 0.0, "Hf": 0.57, "Sc": 0.0, "Zr": 0.02}, "threshold_shift_V": 0.197, "largest_force_left_eV_per_angstrom": 0.116, "dopants": {"Sc": {"effective_coordination_number": 4.71, "oxygen_bond_angstrom": 2.088, "share_of_its_oxygens_on_Si": 0.39, "share_of_its_oxygens_on_Hf": 0.56}, "Zr": {"effective_coordination_number": 5.13, "oxygen_bond_angstrom": 2.07, "share_of_its_oxygens_on_Si": 0.25, "share_of_its_oxygens_on_Hf": 0.7}}, "Si_O_Si_bridges": 43, "oxygens_on_one_Si": 10, "O_O_bonds": 0}, "structure_from_the_learned_potentials": {"cell_angstrom": [10.5, 10.5, 29.0], "elements": "O Si O O Si O O O O O O O Si Si O O Si Si O O Si O O O O O O Si Si O Si Si O Si Si Si O Si O O O Si Si O O O O O Si Si O O Si Si O O O O O O Si O O O O Si O O O O Si O O O O Hf O O Hf O O O O O O O Hf O O O O O O Hf O O O O Hf O O O Hf Hf O O Hf Hf O O O O O O O O Hf O Hf O Hf Hf O Hf O Hf O Hf O Hf Hf O Hf O O Hf O Hf Hf O O Hf O Hf O Sc Sc O O Zr O O O Zr O O Sc O O Sc O O Zr O Zr O", "tags": "1110101000100111000001001001111110110001010111110001001000010100101100101222221122111122212121221122121111222111111212221222212121112121222112111111111111111111111111", "positions_angstrom": [[0.412, 5.064, 12.464], [3.046, 9.848, 14.529], [8.901, 1.96, 12.255], [10.174, 3.996, 5.338], [5.752, 1.613, 12.856], [6.128, 1.006, 5.816], [5.569, 1.648, 10.155], [4.032, 7.667, 8.44], [0.287, 7.834, 7.654], [8.171, 8.088, 8.004], [4.257, 1.286, 12.269], [9.475, 1.37, 5.73], [5.433, 10.312, 6.711], [3.424, 3.809, 9.639], [9.946, 8.415, 9.946], [8.999, 9.863, 11.816], [9.619, 8.668, 8.404], [2.504, 10.096, 6.972], [2.319, 4.42, 5.717], [2.261, 8.677, 6.17], [0.765, 8.012, 6.11], [6.909, 7.117, 10.043], [1.303, 0.606, 6.599], [10.314, 9.224, 5.499], [8.683, 7.156, 11.966], [5.412, 8.695, 6.393], [7.575, 3.194, 5.64], [2.153, 8.123, 12.274], [4.152, 1.087, 10.646], [4.767, 4.301, 10.417], [7.048, 6.941, 11.637], [8.182, 0.749, 11.526], [10.172, 4.205, 9.959], [4.936, 7.294, 7.136], [5.306, 4.374, 11.974], [0.819, 4.137, 11.115], [6.409, 2.52, 7.943], [6.594, 1.3, 9.004], [6.242, 6.45, 7.583], [2.186, 4.572, 10.366], [8.523, 5.543, 8.562], [9.638, 8.434, 11.511], [10.264, 0.127, 6.383], [7.939, 0.979, 9.898], [0.451, 8.072, 12.406], [3.169, 2.176, 9.89], [6.308, 8.05, 12.508], [2.563, 9.528, 12.979], [9.132, 2.937, 6.047], [0.816, 5.0, 5.971], [6.099, 10.469, 8.194], [2.501, 8.089, 10.66], [6.217, 2.586, 6.318], [9.75, 4.507, 8.436], [3.066, 0.909, 14.967], [9.269, 3.171, 7.651], [0.504, 5.069, 7.569], [4.152, 6.164, 6.259], [0.719, 6.55, 5.406], [4.182, 9.986, 10.325], [3.755, 4.588, 6.49], [4.093, 4.478, 13.006], [2.544, 9.824, 8.564], [3.454, 4.271, 8.053], [1.019, 9.236, 18.09], [7.463, 6.754, 8.576], [6.202, 3.073, 12.364], [6.785, 0.475, 12.341], [3.888, 0.28, 6.57], [4.923, 3.544, 5.991], [3.374, 8.808, 9.504], [9.679, 10.195, 7.846], [8.91, 9.695, 17.735], [2.654, 2.375, 21.642], [10.429, 2.367, 21.836], [4.059, 7.616, 22.132], [2.687, 0.618, 23.592], [7.938, 0.619, 23.593], [1.475, 3.437, 16.652], [3.44, 4.207, 15.728], [10.422, 5.863, 21.841], [7.932, 4.118, 23.607], [9.049, 4.294, 19.901], [6.708, 0.575, 19.624], [3.149, 2.399, 17.563], [10.099, 7.144, 17.204], [9.305, 4.114, 22.132], [2.682, 4.115, 23.602], [0.248, 0.612, 23.651], [1.474, 4.088, 18.82], [2.646, 5.861, 21.644], [3.629, 9.248, 17.932], [7.896, 5.861, 21.646], [7.064, 5.583, 19.574], [7.905, 2.377, 21.646], [10.429, 9.362, 21.833], [3.935, 0.546, 19.899], [8.821, 7.476, 19.907], [1.396, 2.366, 23.224], [7.935, 7.614, 23.597], [9.01, 4.739, 14.375], [5.494, 7.621, 23.662], [3.119, 5.915, 19.376], [10.481, 0.431, 18.183], [3.062, 6.281, 17.308], [6.48, 3.755, 19.636], [4.059, 4.118, 22.131], [6.647, 2.369, 23.229], [5.175, 9.366, 21.84], [8.673, 2.322, 15.046], [8.174, 2.187, 17.554], [7.355, 9.689, 15.583], [8.021, 5.756, 17.818], [5.264, 5.854, 18.608], [5.842, 1.609, 14.494], [0.244, 7.615, 23.656], [4.927, 5.428, 16.644], [5.498, 0.618, 23.654], [9.31, 7.612, 22.129], [5.491, 4.118, 23.66], [5.229, 10.261, 18.424], [4.064, 0.619, 22.128], [2.683, 7.614, 23.599], [6.642, 5.867, 23.232], [5.18, 2.37, 21.839], [7.752, 2.301, 19.522], [5.172, 5.869, 21.845], [8.039, 9.361, 19.536], [2.653, 9.365, 21.643], [7.291, 1.109, 15.895], [10.163, 5.646, 18.69], [9.239, 0.656, 19.925], [1.395, 9.362, 23.224], [2.722, 6.839, 12.992], [7.905, 9.365, 21.644], [2.646, 2.499, 19.473], [0.241, 4.113, 23.658], [9.315, 0.614, 22.126], [6.645, 9.366, 23.226], [10.185, 4.423, 17.054], [0.559, 1.733, 16.888], [1.391, 5.862, 23.228], [6.54, 8.694, 18.434], [1.548, 7.563, 16.717], [6.285, 3.961, 16.271], [8.301, 7.863, 16.784], [4.246, 2.187, 15.789], [2.059, 8.98, 15.485], [5.794, 6.87, 15.692], [10.033, 3.128, 13.432], [5.579, 1.08, 17.013], [1.121, 3.444, 14.676], [6.478, 5.508, 12.047], [6.267, 8.357, 14.46], [3.793, 4.086, 20.063], [4.581, 9.297, 14.647], [9.939, 6.482, 13.922], [8.43, 7.442, 14.874], [1.081, 6.342, 15.118], [2.414, 5.084, 13.858], [1.287, 6.762, 19.14], [3.723, 7.694, 20.079], [2.47, 9.403, 19.497], [0.859, 2.744, 11.896], [8.334, 4.058, 16.172], [1.416, 0.823, 19.566]]}, "structure_after_r2SCAN": {"cell_angstrom": [10.5, 10.5, 29.0], "elements": "O Si O O Si O O O O O O O Si Si O O Si Si O O Si O O O O O O Si Si O Si Si O Si Si Si O Si O O O Si Si O O O O O Si Si O O Si Si O O O O O O Si O O O O Si O O O O Si O O O O Hf O O Hf O O O O O O O Hf O O O O O O Hf O O O O Hf O O O Hf Hf O O Hf Hf O O O O O O O O Hf O Hf O Hf Hf O Hf O Hf O Hf O Hf Hf O Hf O O Hf O Hf Hf O O Hf O Hf O Sc Sc O O Zr O O O Zr O O Sc O O Sc O O Zr O Zr O", "tags": "1110101000100111000001001001111110110001010111110001001000010100101100101222221122111122212121221122121111222111111212221222212121112121222112111111111111111111111111", "positions_angstrom": [[0.405, 5.081, 12.398], [2.93, 9.876, 14.426], [8.876, 1.992, 12.124], [10.174, 3.996, 5.338], [5.719, 1.639, 12.766], [6.128, 1.006, 5.816], [5.559, 1.635, 10.148], [4.032, 7.667, 8.44], [0.287, 7.834, 7.654], [8.171, 8.088, 8.004], [4.222, 1.303, 12.214], [9.475, 1.37, 5.73], [5.433, 10.312, 6.711], [3.424, 3.806, 9.618], [9.939, 8.435, 9.946], [8.985, 9.867, 11.836], [9.619, 8.668, 8.404], [2.504, 10.096, 6.972], [2.319, 4.42, 5.717], [2.261, 8.677, 6.17], [0.765, 8.012, 6.11], [6.865, 7.108, 10.016], [1.303, 0.606, 6.599], [10.314, 9.224, 5.499], [8.638, 7.166, 11.92], [5.412, 8.695, 6.393], [7.575, 3.194, 5.64], [2.11, 8.126, 12.226], [4.124, 1.073, 10.598], [4.768, 4.314, 10.383], [7.003, 6.965, 11.602], [8.167, 0.736, 11.483], [10.163, 4.191, 9.949], [4.936, 7.294, 7.136], [5.286, 4.398, 11.938], [0.82, 4.128, 11.079], [6.409, 2.52, 7.943], [6.594, 1.3, 9.004], [6.242, 6.45, 7.583], [2.19, 4.566, 10.353], [8.523, 5.543, 8.562], [9.609, 8.442, 11.497], [10.264, 0.127, 6.383], [7.933, 0.938, 9.865], [0.416, 8.039, 12.375], [3.165, 2.172, 9.834], [6.254, 8.129, 12.382], [2.468, 9.573, 12.87], [9.132, 2.937, 6.047], [0.816, 5.0, 5.971], [6.099, 10.469, 8.194], [2.462, 8.073, 10.622], [6.217, 2.586, 6.318], [9.75, 4.507, 8.436], [2.956, 0.93, 14.865], [9.269, 3.171, 7.651], [0.504, 5.069, 7.569], [4.152, 6.164, 6.259], [0.719, 6.55, 5.406], [4.174, 9.968, 10.315], [3.755, 4.588, 6.49], [4.065, 4.484, 12.957], [2.544, 9.824, 8.564], [3.454, 4.271, 8.053], [0.913, 9.221, 17.924], [7.463, 6.754, 8.576], [6.191, 3.099, 12.304], [6.774, 0.494, 12.312], [3.888, 0.28, 6.57], [4.923, 3.544, 5.991], [3.363, 8.796, 9.492], [9.679, 10.195, 7.846], [8.811, 9.667, 17.571], [2.526, 2.327, 21.452], [10.301, 2.318, 21.647], [3.931, 7.568, 21.942], [2.559, 0.57, 23.403], [7.81, 0.57, 23.404], [1.365, 3.443, 16.514], [3.337, 4.214, 15.604], [10.294, 5.815, 21.651], [7.804, 4.069, 23.418], [8.939, 4.244, 19.721], [6.603, 0.542, 19.44], [3.031, 2.381, 17.412], [9.984, 7.132, 17.037], [9.178, 4.065, 21.943], [2.555, 4.067, 23.413], [0.12, 0.564, 23.462], [1.368, 4.096, 18.674], [2.518, 5.813, 21.455], [3.524, 9.222, 17.742], [7.768, 5.813, 21.457], [6.952, 5.554, 19.398], [7.777, 2.329, 21.457], [10.301, 9.313, 21.643], [3.827, 0.487, 19.722], [8.708, 7.426, 19.718], [1.268, 2.318, 23.035], [7.807, 7.566, 23.408], [8.921, 4.753, 14.253], [5.366, 7.573, 23.472], [3.017, 5.873, 19.183], [10.386, 0.406, 18.029], [2.979, 6.293, 17.136], [6.37, 3.731, 19.485], [3.931, 4.069, 21.942], [6.519, 2.321, 23.039], [5.047, 9.318, 21.65], [8.582, 2.325, 14.888], [8.046, 2.221, 17.379], [7.242, 9.703, 15.453], [7.909, 5.73, 17.645], [5.158, 5.815, 18.433], [5.752, 1.632, 14.397], [0.116, 7.566, 23.467], [4.832, 5.447, 16.466], [5.37, 0.569, 23.465], [9.182, 7.564, 21.939], [5.364, 4.069, 23.471], [5.119, 10.242, 18.245], [3.936, 0.571, 21.938], [2.555, 7.566, 23.41], [6.514, 5.818, 23.042], [5.052, 2.322, 21.65], [7.637, 2.283, 19.344], [5.044, 5.821, 21.656], [7.922, 9.338, 19.348], [2.525, 9.316, 21.454], [7.198, 1.12, 15.748], [10.046, 5.65, 18.529], [9.126, 0.632, 19.749], [1.267, 9.314, 23.035], [2.73, 6.884, 12.98], [7.777, 9.316, 21.455], [2.5, 2.485, 19.3], [0.113, 4.065, 23.469], [9.188, 0.565, 21.937], [6.517, 9.318, 23.037], [10.069, 4.422, 16.903], [0.432, 1.75, 16.772], [1.263, 5.813, 23.039], [6.426, 8.659, 18.266], [1.446, 7.547, 16.569], [6.167, 3.967, 16.106], [8.182, 7.839, 16.622], [4.153, 2.216, 15.659], [1.922, 8.99, 15.343], [5.767, 6.902, 15.59], [9.957, 3.139, 13.34], [5.483, 1.089, 16.874], [1.039, 3.447, 14.563], [6.434, 5.552, 12.071], [6.153, 8.397, 14.334], [3.683, 4.04, 19.88], [4.462, 9.316, 14.546], [9.854, 6.485, 13.824], [8.344, 7.475, 14.717], [1.004, 6.298, 15.009], [2.338, 5.085, 13.745], [1.195, 6.76, 18.935], [3.619, 7.648, 19.894], [2.374, 9.366, 19.308], [0.862, 2.744, 11.869], [8.217, 4.061, 16.029], [1.304, 0.792, 19.406]]}, "run_times": ["melt and quench of 2 cells with the learned potential PET-MAD, 64 runs (166 atoms): 2,042 to 5,586 s each on 4 vCPUs (AMD EPYC, Intel Xeon).", "r²SCAN relaxation, 128 runs (166 atoms): 121 to 901 s each on 16 vCPUs (AMD EPYC, Intel Xeon).", "HSE06 single point, 4 runs (166 atoms): 577 to 1,641 s each on 16 vCPUs (AMD EPYC, Intel Xeon)."]}